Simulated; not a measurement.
{"formula": "BaMg2Al2N4", "space_group": "Cm", "property": "lattice thermal conductivity", "of": {"temperature_K": 300}, "method": {"name": "the phonons' Boltzmann equation with three-phonon, four-phonon and isotope scattering, and wave-like tunnelling between branches, on forces from r²SCAN", "program": "The DFT code, phono3py 4.13 and FourPhonon 1.3, with our own scripts for the force constants", "known_error": "In our test of r²SCAN near 300 K on 44 crystals that are bonded in three dimensions, it lay typically 13% above single crystals' measured values and 50% above polycrystals', and one in ten was off by a factor of 2."}, "notes": ["The conductivity is a mean over directions, for the perfect lattice as it is at 0 K, whether or not that survives to this temperature.", "The force constants were fitted to the forces in 158 randomly displaced supercells, with Born charges found by perturbation theory with r²SCAN.", "The strongest bonds set the cubic forces' share, which says little of a loosely held atom.", "The carriers' medians are weighted by the heat that each mode carries, and that of the free path needn't be the product of the other two. These medians follow whichever modes still carry the heat, so more scattering can raise them.", "Branches are counted from the lowest at each wavevector.", "The phonons' mesh has 1,050 wavevectors, and a listed mode's share of the heat is that of all its equivalent wavevectors together. The modes nearest Γ also stand for the longer waves that the mesh misses, so their shares, and those of the lowest frequencies, depend on the mesh.", "Tunnelling between branches is in the conductivity, and is left out of the shares of the heat and of the medians.", "The crystal is taken as perfectly ordered, and any mixing of its elements on one kind of site, as in a solid solution, would usually lower the conductivity, and greatly if their masses differ widely.", "Wavevectors q are in the reciprocal axes of the conventional cell.", "The remaining notes are on the crystal's structure and ground state.", "The gap in r²SCAN is typically 20 to 30% too narrow, by our tests."], "caution": "The crystal's structure or ground state is in some doubt; see the notes after the results.", "values": {"conductivity_W_per_m_K": 13, "conductivity_by_axis_W_per_m_K": {"a": 12, "b": 17, "c": 10}, "principal_conductivities_W_per_m_K": [8.9, 12, 17], "isotopically_pure_conductivity_W_per_m_K": 13, "conductivity_in_100_nm_grains_W_per_m_K": 6.9, "conductivity_by_axis_within_one_100_nm_grain_W_per_m_K": {"a": 5.2, "b": 11, "c": 4.9}, "frequency_below_which_heat_is_carried_in_100_nm_grains_cm-1": {"50%": 176, "90%": 386}, "percent_of_heat_by_the_lowest_three_branches_in_100_nm_grains": 41, "lattice_thermal_diffusivity_mm2_per_s": 5.4, "isochoric_heat_capacity_MJ_per_m3_K": 2.34, "heat_carriers": {"median_free_path_nm": 87, "median_speed_km_per_s": 3.7, "median_lifetime_ps": 23, "percent_of_heat_capacity_that_carries_half_the_heat": 0.52}, "frequency_below_which_heat_is_carried_cm-1": {"50%": 68, "90%": 330}, "percent_of_heat_by_frequency_cm-1": {"0 to 50": 29, "50 to 100": 34, "100 to 150": 4, "150 to 200": 7, "200 to 250": 7, "250 to 300": 6, "300 to 350": 4, "350 to 400": 4, "over 400": 5}, "percent_of_heat_by_branch": {"1": 25, "2": 20, "3": 21, "4": 3, "5": 4, "6": 4, "7 to 27": 22}, "modes_that_carry_the_most_heat": [{"branch": 3, "at": "q = (0, 1/15, 0)", "equivalent_wavevectors": 2, "frequency_cm-1": 50, "speed_km_per_s": 7.1, "lifetime_ps": 100, "percent_of_heat": 5.0}, {"branch": 1, "at": "q = (1/5, 0, −1/7)", "equivalent_wavevectors": 2, "frequency_cm-1": 26, "speed_km_per_s": 4.3, "lifetime_ps": 300, "percent_of_heat": 4.9}, {"branch": 3, "at": "q = (1/5, 0, −1/7)", "equivalent_wavevectors": 2, "frequency_cm-1": 48, "speed_km_per_s": 7.3, "lifetime_ps": 59, "percent_of_heat": 2.8}, {"branch": 2, "at": "q = (1/5, 0, −1/7)", "equivalent_wavevectors": 2, "frequency_cm-1": 30, "speed_km_per_s": 4.5, "lifetime_ps": 120, "percent_of_heat": 2.2}, {"branch": 3, "at": "q = (1/5, 1/15, −1/7)", "equivalent_wavevectors": 4, "frequency_cm-1": 68, "speed_km_per_s": 6.2, "lifetime_ps": 34, "percent_of_heat": 2.2}, {"branch": 1, "at": "q = (1/5, 1/15, −1/7)", "equivalent_wavevectors": 4, "frequency_cm-1": 40, "speed_km_per_s": 4.2, "lifetime_ps": 75, "percent_of_heat": 2.2}, {"branch": 1, "at": "q = (0, 1/15, 0)", "equivalent_wavevectors": 2, "frequency_cm-1": 31, "speed_km_per_s": 4.5, "lifetime_ps": 100, "percent_of_heat": 2.1}, {"branch": 2, "at": "q = (1/5, 1/15, −1/7)", "equivalent_wavevectors": 4, "frequency_cm-1": 41, "speed_km_per_s": 4.1, "lifetime_ps": 75, "percent_of_heat": 2.1}], "heat_capacity_weighted_anharmonic_linewidth_percent_of_frequency": 0.96, "cubic_forces_at_classical_thermal_displacements_percent_of_harmonic": 14, "four_phonon_percent_of_heat_carrying_phonons_scattering": 4, "tunnelling_percent_of_conductivity": 2}, "structure": {"cell": {"a": 11.581, "b": 3.387, "c": 8.254, "beta": 134.47}, "sites": [["Ba", "2a", 0, 0, 0], ["Mg", "2a", 0.1838, 0, 0.8214], ["Mg", "2a", 0.3785, 0, 0.5513], ["Al", "2a", 0.6459, 0, 0.4567], ["Al", "2a", 0.8155, 0, 0.1887], ["N", "2a", 0.2256, 0, 0.6176], ["N", "2a", 0.4151, 0, 0.2161], ["N", "2a", 0.6161, 0, 0.8714], ["N", "2a", 0.7601, 0, 0.357]], "relaxed_in": "r²SCAN", "starting_structure": "a calculated one, made by putting other elements into a structure from the Materials Project or the Crystallography Open Database and relaxing it with the learned potential PET-OMat"}, "ground_state": {"method": "r²SCAN", "program": "dft", "energy_above_hull_meV_per_atom": 6, "magnetic_order": "none"}, "notes_on_the_results": {"notes": ["The direction of the lowest principal value lies 4° from the normal to a and b.", "The conductivity would be 4% higher without four-phonon scattering, and 1% lower in the relaxation-time approximation.", "Our own correction for the longest sound waves, which phono3py's mesh samples poorly, gives 16% of the conductivity.", "The grains' walls are taken to scatter every phonon. The conductivity in grains includes 0.22 W/(m K) of tunnelling, which was calculated again with the walls' scattering added to the modes' widths. The values by axis within one grain include tunnelling.", "By the fitted force constants, the lowest optical mode at Γ is 108 cm⁻¹, moving the atoms mostly along b, with 54% of its kinetic energy on Ba, 17% on N, 16% on Al and 14% on Mg; and the lowest mode of the waves that double the cell, at q = (0, 0, 1/2), is 73 cm⁻¹, moving the atoms mostly along b, with 97% of its kinetic energy on Ba. A mode can be low because its atoms are heavy, so these shares needn't show which atom is held most loosely.", "A separate calculation of its harmonic spectrum, by frozen waves, found no imaginary mode at its own wavevectors.", "The remaining notes are on the crystal's structure and ground state.", "The crystal lies 6 meV per atom above another structure of this formula, one from our own calculations in space group P4/m."]}, "run_times": {"this_property": ["Drawing of randomly displaced supercells: 2 s on 4 vCPUs (AMD EPYC).", "r²SCAN single point, 160 runs: from 5 s (27 atoms, 2×2×2 k-mesh) to 23 s (45 atoms, 2×2×2 k-mesh) on 4 vCPUs, summing to 34 min.", "r²SCAN single point, 2 runs (45 atoms, 12 k-points): 8 to 9 s each on 16 vCPUs (AMD EPYC).", "r²SCAN DFPT permittivity and Born charges with their ground state (9 atoms, 144 k-points, further k-points of its own for the field's response): 12 s on 16 vCPUs (AMD EPYC).", "phono3py and FourPhonon, phonon Boltzmann transport with three-phonon scattering and randomly sampled four-phonon processes, after a fit of force constants to given forces (9 atoms, 1,050 three-phonon q-points): 4.6 min on 16 vCPUs (Intel Xeon).", "Together these used 3.6 vCPU-hours."]}}